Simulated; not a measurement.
{"formula": "Ca3Cu2Sn2P4", "space_group": "P-3m1", "property": "plasma frequency and Fermi velocity", "method": {"name": "r²SCAN+rVV10", "program": "The DFT code and BoltzTraP2 26.3.1", "known_error": "In our tests on 28 metals, its plasma frequencies missed the measured ones by 13% in the median and were mostly too high, most of all in the magnets Fe and FeSn, at 1.7 and 2.6 times the measured."}, "notes": ["BoltzTraP2 interpolated the bands from 294 irreducible k-points. The sums over the Fermi surface are at 300 K, without spin–orbit coupling. The plasma frequency is Drude's, unscreened. All electrons are taken to have one mean free path λ, which isn't calculated. Correlations that make electrons heavier are left out."], "caution": "Some of these results are doubtful; see the notes after them.", "structure": {"cell": {"a": 3.982, "c": 17.304}, "sites": [["Ca", "1a", 0, 0, 0], ["Ca", "2c", 0, 0, 0.227], ["Cu", "2d", "1/3", "2/3", 0.1144], ["Sn", "2d", "1/3", "2/3", 0.5882], ["P", "2d", "1/3", "2/3", 0.3312], ["P", "2d", "1/3", "2/3", 0.8865]], "relaxed_in": "r²SCAN+rVV10", "starting_structure": "a calculated one, made by putting other elements into a structure from the Materials Project or the Crystallography Open Database and relaxing it with the learned potential PET-OMat"}, "values": {"plasma_frequency_eV": 0.59, "rms_fermi_velocity_1e5_m_per_s": 2.56, "resistivity_times_mean_free_path_1e-16_ohm_m2": 385, "lowest_plasma_frequency_eV": 0.39, "highest_plasma_frequency_eV": 0.67, "resistivity_times_mean_free_path_along_best_axis_1e-16_ohm_m2": 310, "resistivity_times_mean_free_path_along_worst_axis_1e-16_ohm_m2": 753}, "ground_state": {"method": "r²SCAN+rVV10", "program": "dft", "energy_above_hull_meV_per_atom": 10, "magnetic_order": "none"}, "notes_on_the_results": {"notes": ["The plasma frequency is 0.67 eV in the ab plane and 0.39 along c, with a root mean square of 0.59. On their own k-mesh, these sums have 0.044 states per eV and atom at the Fermi level.", "The resistivity times λ is 310 × 10⁻¹⁶ Ω m² in the ab plane and 753 along c, with a harmonic mean of 385.", "In this method it has few carriers, whose number rests on a slight overlap of the bands, so these figures are only rough.", "The remaining notes are on the crystal's structure and ground state.", "The ground state's bands, in r²SCAN+rVV10, touch or overlap only slightly, and that functional can close a real gap."]}, "run_times": {"this_property": ["r²SCAN+rVV10 single point with band energies, 5 runs (11 atoms, 225 k-points): from 8 s (bands at 48 k-points) to 29 s (bands at 320 k-points) on 16 vCPUs (AMD EPYC), summing to 95 s.", "BoltzTraP2, band interpolation and Boltzmann transport, 3 runs (11 atoms, 7 bands): from 3 s (48 irreducible k-points) to 3 s (294 irreducible k-points) on 4 vCPUs (Intel Xeon), summing to 9 s.", "Together these used 26 vCPU-minutes."]}}